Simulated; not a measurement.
{"formula": "Ti6CoAl2", "space_group": "P-62m", "property": "relaxed structure and formation energy", "method": {"name": "r²SCAN", "program": "dft", "known_error": "On magnetic metals in our tests, it missed measured formation enthalpies by 0.08 eV per atom and volumes by 2% on average. Its competing phases and elements may have used any of our builds. Put on one zero, their energies agreed within 0.13 meV per atom in nine of ten, but about one magnetic run in fifty ended in another state."}, "notes": ["A learned potential took the relaxation's first steps, and DFT finished it. No distortion of lower symmetry was looked for, except any that an order of spins or orbitals brings, so the crystal may be unstable against one.", "The hull is built from a list of measured and predicted phases of these elements, in the same method. Most of those were relaxed by a learned potential and then loosely by DFT, which in a few left the potential's cell as it was.", "In our tests the cohesive energies of 22 transition metals missed by 0.4 eV per atom on average, and a compound carries its elements' errors in proportion.", "The states at the Fermi level are averaged over about 0.1 eV.", "A label such as Ti1 counts that element's sites, in the structure's order.", "The formation energy is relative to ω-Ti (lower in r²SCAN than its usual form), ferromagnetic fcc Co (lower in r²SCAN than its usual form) and fcc Al.", "Our list of phases has no other structure of this formula, so none was compared.", "r²SCAN puts the magnetic metals Cr, Fe and Co too low in energy beside many of their compounds, so one that has been made can seem unstable, most of all where that element is among its competing phases. In our tests, the formation energies of CoSb, Co₂P, Zr₂Co, HfCo₂, FeGe, FeSi and Cr₃Si lay about 0.1 to 0.2 eV per atom above measured ones, but those of Pt's alloys with Cr or Fe (CrPt₃, FePt, FePt₃ and Fe₃Pt) lay about as far below.", "r²SCAN can give a metal moments that are too large, or that the real one lacks, and can choose the wrong order."], "values": {"formation_energy_eV_per_atom": -0.3, "energy_above_hull_meV_per_atom": 43, "cohesive_energy_eV_per_atom": 4.75, "band_gap_eV": 0.0, "states_at_fermi_level_per_eV_per_atom": 1.01, "unenhanced_sommerfeld_coefficient_mJ_per_K2_per_mol_of_atoms": 2.37, "density_g_per_cm3": 4.58, "volume_Å3_per_atom": 16.13, "magnetic_order": "ferrimagnetic", "kind_of_order_is_decided_in_this_method": true, "net_moment_μB_per_formula_unit": 0.06, "dimensions_of_bonding": 3, "is_polar": false, "nearest_neighbours_Å": {"Ti–Co": 2.42, "Ti–Al": 2.75}, "neighbours": {"Ti1": "4 Al at 2.75 Å, 1 Co at 2.91 Å and 8 Ti (4 at 2.97, 2 at 3.04 and 2 at 3.05 Å)", "Ti2": "2 Co at 2.42 Å (78° apart), 2 Al at 2.82 Å and 10 Ti at 2.97 to 3.25 Å", "Co": "9 Ti (6 at 2.42 and 3 at 2.91 Å)", "Al": "9 Ti (6 at 2.75 and 3 at 2.82 Å) and 2 Al at 3.05 Å"}, "shortest_distances_of_other_pairs_Å": {"Co–Co": 3.05}, "lowest_mixture_of_other_formulas": [{"formula": "Ti3Al", "space_group": "P6_3/mmc", "share_of_atoms": 0.778, "formation_energy_eV_per_atom": -0.296, "structure_is_from": "the Materials Project"}, {"formula": "TiCo", "space_group": "Pm-3m", "share_of_atoms": 0.111, "formation_energy_eV_per_atom": -0.408, "structure_is_from": "the Materials Project"}, {"formula": "Co2TiAl", "space_group": "Fm-3m", "share_of_atoms": 0.111, "formation_energy_eV_per_atom": -0.604, "structure_is_from": "the Materials Project"}], "energy_above_that_mixture_meV_per_atom": 43}, "structure": {"cell": {"a": 7.42, "c": 3.045}, "sites": [["Ti", "3f", 0.3921, 0, 0], ["Ti", "3g", 0.7473, 0, 0.5], ["Co", "1a", 0, 0, 0], ["Al", "2d", "1/3", "2/3", 0.5]], "relaxed_in": "r²SCAN", "before_relaxation": {"source": "a calculated one from the Alexandria database", "space_group": "P-62m", "cell": {"a": 7.422, "c": 3.05}, "sites": [["Ti", "3f", 0.3917, 0, 0], ["Ti", "3g", 0.7455, 0, 0.5], ["Co", "1a", 0, 0, 0], ["Al", "2d", "1/3", "2/3", 0.5]]}}, "notes_on_the_results": {"notes": ["The relaxed crystal is itself among the listed phases, one built by analogy with a form of Hf₆CoAl₂."]}, "run_times": {"relaxation_and_ground_state": ["The learned potential PET-OMat, first guess at the structure, which DFT may not use (9 atoms): 9 s on 4 vCPUs (AMD EPYC).", "r²SCAN single point, 9 runs (9 atoms): from 11 s (351 k-points, light settings) to 1.8 min (784 k-points, spin-polarised) on 4 vCPUs, summing to 4.0 min.", "r²SCAN single point, 5 runs (18 atoms): from 19 s (324 k-points, light settings) to 94 s (324 k-points, spin-polarised, light settings) on 16 vCPUs (AMD EPYC), summing to 3.9 min.", "r²SCAN relaxation, 4 runs (spin-polarised): from 20 s (9 atoms, 300 k-points, 5 steps) to 68 s (18 atoms, 135 k-points, 6 steps) on 16 vCPUs (AMD EPYC), summing to 2.9 min.", "r²SCAN single point with band energies (18 atoms, 300 k-points, bands at 153 k-points, spin-polarised): 97 s on 16 vCPUs (AMD EPYC).", "Together these used 2.5 vCPU-hours."]}}